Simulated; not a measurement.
{"formula": "BaSrIn", "space_group": "Pnma", "property": "optical response and colour of a metal", "method": {"name": "r²SCAN", "program": "dft", "known_error": "In our tests on 21 metals, its reflectance near 633 nm missed the measured one by 4 percentage points in the median, but by 19 to 28 in copper, TiN and AuAl₂, and in an earlier test by 38 in VN."}, "notes": ["The spectrum is that of independent particles, without local fields or spin–orbit coupling. The free electrons' damping isn't calculated, but taken as 0.1 eV. The transitions between bands are smeared by 0.1 eV, and their lifetimes, which would smooth peaks and dips, are left out.", "A reflectance is a flat surface's at normal incidence, and the colour is that of its mirror reflection in daylight. They and ε are means over polarisations. The film is free-standing and has that mean ε, and the sunlight is AM1.5G. The sphere is far smaller than the wavelength, and a value for a range is a mean over photon energy. The dip is the lowest clear local minimum from 390 to 750 nm, and its place is only rough.", "The lowest plasmon is taken as the first energy at which ε₁ rises through zero with an ε₂ under 2, or under 5 if that zero is sharp. The strongest peak of energy loss can lie far higher. Over 8 eV ε₁ often grazes zero, so the plasmon can be many eV wide, and another zero could have counted. Its energy hasn't been tested against measurement."], "structure": {"cell": {"a": 7.882, "b": 5.851, "c": 10.942}, "sites": [["Ba", "4c", 0.1715, 0.25, 0.0716], ["Sr", "4c", 0.0279, 0.25, 0.6898], ["In", "4c", 0.2164, 0.25, 0.3913]], "relaxed_in": "r²SCAN", "starting_structure": "a calculated one from the Alexandria database"}, "values": {"unscreened_plasma_energy_of_free_electrons_eV": 1.66, "least_unscreened_plasma_energy_over_polarisations_eV": 1.41, "polarisation_of_plasmon_and_onset": "along b", "lowest_plasmon_eV": 9.2, "interband_onset_eV": null, "reflectance_percent": {"450 nm": 39, "550 nm": 53, "633 nm": 56, "650 nm": 57}, "permittivity_at_633_nm": {"ε1": -5.1, "ε2": 12}, "dip_in_reflectance": {"wavelength_nm": 460, "reflectance_percent": 39}, "interband_ε2": {"0.5 eV": 32, "0.75 eV": 30, "1 eV": 21, "1.25 eV": 19, "1.5 eV": 21, "2 eV": 12, "3 eV": 7.5, "5 eV": 4.1}, "plasmonic_quality_−ε1/ε2_at_633_nm": 0.42, "colour_CIELAB": {"L*": 77, "a*": 0, "b*": 12, "C*": 12}, "sunlight_absorbed_by_an_opaque_piece_percent": 48, "daylight_through_a_10_nm_film_percent": 41, "width_of_hyperbolic_range_eV": 0.0, "absorption_of_a_small_sphere_in_water_um2_per_um3": {"400 to 700 nm": 29, "700 to 1350 nm": 6.9}, "mean_interband_ε2_from_800_to_2500_nm": 24}, "ground_state": {"method": "r²SCAN", "program": "dft", "energy_above_hull_meV_per_atom": 21, "magnetic_order": "none"}, "notes_on_the_results": {"notes": ["The free electrons' plasma energy is 1.66 eV (1.6 along a, 1.9 along b and 1.4 along c). The plasmon is given for light polarised along b, where the crystal conducts best. That polarisation's ε₁ first rises through zero at 0.88 eV, but with an ε₂ of 18 that is too damped to count as a plasmon. The lowest zero that is sharp, or has little loss, is the plasmon at 9.20 eV.", "Up to 8 eV, the mean ε₂ of the transitions between bands has a local peak of 4.3 at 4.9 eV. For light polarised along b, the ε₂ of the transitions between bands is already over 1 at 0.3 eV, the lowest energy that is looked at, so no onset is given. A clear window, in which it stays under 1 just above the plasmon, is looked for only where the plasmon lies under 5 eV.", "At 633 nm, by axis, ε is −4.2 + 11i along a, −1.7 + 12i along b and −9.4 + 14i along c. Depending on the polarisation, it reflects 53% along a, 49% along b and 65% along c, a contrast of 16 points.", "Between 0.5 and 5 eV, a small sphere of it in water absorbs with its most prominent peak at 4.40 eV, where its cross-section for each volume is 99 μm² per μm³ and ε is −1.6 + 2.8i for the polarisation that absorbs most. The sphere's plasmon needs ε₁ near −3.5 and a small ε₂.", "From 0.37 eV to 1.06 eV, ε₁ is negative for one polarisation and positive for another, and that is the widest of several such stretches. But to count as hyperbolic it has to be larger in size than ε₂ in both, and no such range is 0.05 eV wide. Within that stretch it comes nearest at 0.56 eV, where ε is 13 + 36i along a, −11 + 29i along b and 9.2 + 31i along c."]}, "run_times": {"this_property": ["r²SCAN single point with independent-particle optics (12 atoms, 120 k-points, 171 empty bands, k·p interpolation between the k-points): 63 min on 4 vCPUs (AMD EPYC)."]}}